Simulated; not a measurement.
{"formula": "Ge3N4", "space_group": "Fd-3m", "property": "relaxed structure and ground state", "method": {"name": "OFR2", "program": "VASP 6.6.1", "in_general": "The crystal is relaxed with density functional theory in VASP, a plane-wave PAW code, using OFR2, a meta-GGA functional that takes the density's Laplacian in place of the orbitals' kinetic energy, with spin. DFT starts from a learned potential's guess (PET-MAD or PET-OMat) where that lies near the starting structure, and from the starting structure too where the guess goes far. A few collinear magnetic orders are tried wherever a moment survives, and the relaxation keeps the starting symmetry unless such an order lowers it. All this is at 0 K, for perfectly ordered crystals, without zero-point energy, spin–orbit coupling, a Hubbard U or long-range dispersion forces. VASP gives the energies, forces and stresses, and our own optimiser moves the atoms and the cell, with the stress corrected for the finite cutoff. In our tests 14 of 17 magnets with up to four atoms gave a result, for 4 to 38 core-hours each, and most larger ones hadn't after three hours on 16 CPUs. Its stress missed its energy's slope by enough to move the volumes of elemental H, Mn and Fe by 4 to 5%, and its forces on Zr were noisy by up to 0.08 eV/Å. Two elements that it doesn't take here converged in it to energies that seem too low by over 0.1 eV per atom, and a compound could do the same.", "caveats": ["In our tests this functional took one or more elements, which it isn't run on, to energies that seem too low by over 0.1 eV per atom. A compound could do the same."]}, "values": {"volume_Å3_per_atom": 9.99, "density_g_per_cm3": 6.51, "formation_energy_eV_per_atom": -0.085, "band_gap_eV": 2.14, "least_direct_gap_eV": 2.16, "magnetic_order": "none"}, "structure": {"origin_choice": 2, "cell": {"a": 8.239}, "sites": [["Ge", "8a", 0.125, 0.125, 0.125], ["Ge", "16d", 0.5, 0.5, 0.5], ["N", "32e", 0.2582, 0.2582, 0.2582]], "relaxed_in": "OFR2", "starting_structure": "a calculated one from the Materials Project", "before_relaxation": {"space_group": "Fd-3m", "origin_choice": 2, "cell": {"a": 8.312}, "sites": [["Ge", "8a", 0.125, 0.125, 0.125], ["Ge", "16d", 0.5, 0.5, 0.5], ["N", "32e", 0.2582, 0.2582, 0.2582]]}}, "notes_on_the_results": {"notes": ["Relaxed Ge₃N₄: space group Fd-3m, 14 atoms in the primitive cell, 9.99 Å³ per atom, 6.51 g/cm³", "Neighbours: Ge1 has 4 N at 1.90 Å [GeN₄ tetrahedron]. Ge2 has 6 N at 1.99 Å [GeN₆ octahedron, angles 86 to 94°]. N has 4 Ge (1 at 1.90 and 3 at 1.99 Å). The shortest Ge–Ge distance is 2.91 Å.", "Formation energy: −0.085 eV per atom, from Ge (space group Fd-3m) and N₂ molecules.", "Magnetism: no moments survive from a start with parallel spins.", "Band gap (OFR2): 2.14 eV, indirect, from a point near k = (0.57, 0.57, 0) to Γ. The least direct gap is 2.16 eV, at Γ. Here k is in the reciprocal axes of the conventional cell."]}, "run_times": {"this_calculation": ["VASP, OFR2 single point, 2 runs (14 atoms): 2.1 min (5×5×5 k-mesh) and 3.6 min (4×4×4 k-mesh, spin-polarised, light settings) on 4 vCPUs (AMD EPYC).", "The learned potential PET-OMat, finite-difference Hessian to precondition DFT's relaxation (14 atoms): 10 s on 4 vCPUs (AMD EPYC).", "VASP, OFR2 relaxation (14 atoms, 4×4×4 k-mesh, 3 steps): 5.8 min on 4 vCPUs (AMD EPYC).", "VASP, OFR2 single point with band energies (14 atoms, 4×4×4 k-mesh, bands at 41 k-points): 6.9 min on 4 vCPUs (AMD EPYC).", "Together these used 74 vCPU-minutes."]}}